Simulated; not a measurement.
{"formula": "Tl2Ce2USe6", "space_group": "C2/m", "property": "band gap", "method": {"name": "HSE06, without phonons or spin–orbit coupling", "program": "dft", "known_error": "We have no test on such magnets, and in our tests on four magnetic dioxides of actinides HSE06 missed the measured gap by 0.3 eV on average."}, "notes": ["Whether the gap is direct is judged in the zone of the magnetic cell, which is twice as large as the crystal's primitive cell and folds its bands.", "Spin–orbit coupling, which is left out, splits a partly filled f shell, and may change this gap markedly.", "The remaining notes are on the crystal's structure and ground state.", "r²SCAN leaves the 4f electron of trivalent Ce at the Fermi level, which can make an insulator a metal. A partly filled 4f shell has several states in r²SCAN, and a calculation can end in one that is up to 0.1 eV per atom above the lowest.", "A partly filled 5f shell has several states in r²SCAN, and a calculation can end in one that is up to 0.1 eV per atom above the lowest, with another gap and another ranking of the magnetic orders.", "The ground state's moments on uranium are the spins alone, without the orbital moments that spin–orbit coupling brings. The real moments on uranium, and their order, may be quite different, or they may vanish.", "r²SCAN puts the filled 5f levels of uranium too high and the empty ones too low, so the real gap may be much wider than r²SCAN's.", "r²SCAN+rVV10 can choose the wrong magnetic order, or give one to a crystal that really has none."], "caution": "The crystal's structure or ground state is in some doubt; see the notes after the results.", "values": {"band_gap_eV": 2.12, "gap_type": "indirect", "least_direct_gap_eV": 2.3, "band_gap_with_spin_orbit_eV": null}, "structure": {"cell": {"a": 7.432, "b": 12.868, "c": 7.969, "beta": 108.5}, "sites": [["Tl", "4g", 0, 0.1697, 0], ["Ce", "4h", 0, 0.3334, 0.5], ["U", "2c", 0, 0, 0.5], ["Se", "4i", 0.2464, 0, 0.2904], ["Se", "8j", 0.2301, 0.1611, 0.7077]], "relaxed_in": "r²SCAN+rVV10", "starting_structure": "a calculated one from the Alexandria database"}, "ground_state": {"method": "r²SCAN+rVV10", "program": "dft", "energy_above_hull_meV_per_atom": 50, "band_gap_eV": 0.34, "band_gap_with_spin_orbit_eV": 0.32, "magnetic_order": "antiferromagnetic"}, "notes_on_the_results": {"notes": ["HSE06 with spin–orbit coupling isn't set up here for magnets. The change that the coupling makes in r²SCAN+rVV10 would leave a gap of 2.10 eV, but what it does to this partly filled shell there needn't hold in HSE06.", "The remaining notes are on the crystal's structure and ground state.", "In its magnetic order, a distortion strains the crystal by up to 0.3%, which is averaged out in the structure that is given.", "The ground state's band edges weren't searched for again with spin–orbit coupling, so its gap with that may be too wide."]}, "run_times": {"this_property": ["HSE06 single point with band energies, with its SCF unconverged, 2 runs (22 atoms, 12 k-points, bands at 8 k-points, spin-polarised): 4.8 to 8.7 min each on 32 vCPUs (Intel Xeon).", "PBEsol+U single point, with its SCF unconverged (22 atoms, 4 k-points, spin-polarised): 6.7 min on 4 vCPUs (Intel Xeon).", "PBEsol+U single point (22 atoms, 4 k-points, spin-polarised): 8.3 min on 16 vCPUs (Intel Xeon).", "PBEsol+U single point (22 atoms, 4 k-points, spin-polarised): 94 s on 4 vCPUs (Intel Xeon).", "PBEsol+U search for the lowest filling of the orbitals (22 atoms, 4 k-points, spin-polarised, light settings): 8.4 min on 4 vCPUs (Intel Xeon).", "HSE06 single point with band energies (22 atoms, 12 k-points, bands at 8 k-points, spin-polarised): 90 min on 32 vCPUs (Intel Xeon).", "Together these used 58 vCPU-hours."]}}